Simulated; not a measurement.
{"formula": "K3OI", "space_group": "Pm-3m", "property": "point defect", "of": {"defect": "I on O's site"}, "method": {"name": "HSE06 supercell at one k-point, with the atoms held where r²SCAN+rVV10 left them after a search in PBEsol, and corrected for its size", "program": "VASP 6.6.1, with our DFT code for the band gap and the permittivities, and pydefect 0.10.1 for the correction"}, "notes": ["Charges from +1 to −1 were calculated, in a supercell of 50 atoms whose images lie 11.7 Å apart. There, at one mean-value k-point, away from Γ, VASP relaxed ten defect structures with PBEsol, and then, with r²SCAN+rVV10, the best at each charge that the defect held. A relaxation stops, often at its first step in the second functional, once it is predicted to gain under 4 meV more in the first or 8 meV in the second, and that gain is counted. One that runs out of steps may have up to 50 meV left. The size correction (after Kumagai and Oba) uses a static permittivity of 7.8.", "Only the nearest neighbours are listed, so longer bonds may be left out.", "A shallow level's depth isn't the hybrid's own, since the model takes its mass and permittivity from the study in r²SCAN.", "The remaining notes are on the crystal's structure and ground state.", "The gap in r²SCAN+rVV10 is typically 20 to 30% too narrow, by our tests."], "caution": "Some of these results are doubtful; see the notes after them.", "values": {"host_band_gap_eV": 2.37, "stable_charges": [1, 0], "transition_levels": [{"charges": "+1/0", "above_valence_band_eV": 2.3, "below_conduction_band_eV": 0.08, "kind": "shallow donor"}]}, "structure": {"cell": {"a": 5.25}, "sites": [["K", "3c", 0, 0.5, 0.5], ["O", "1b", 0.5, 0.5, 0.5], ["I", "1a", 0, 0, 0]], "relaxed_in": "r²SCAN+rVV10", "starting_structure": "a measured one from the Crystallography Open Database"}, "ground_state": {"method": "r²SCAN+rVV10", "program": "our DFT code", "energy_above_hull_meV_per_atom": 0, "magnetic_order": "none"}, "notes_on_the_results": {"notes": ["VASP then ran HSE06 on two of the defect's structures and on the perfect cell, with the atoms held. Those are the states that were stable in r²SCAN or might become so, and the hybrid hasn't tested any other charge. The valence-band top is the perfect cell's highest level, moved by r²SCAN's step from its k-point to the true top, and the gap of 2.4 eV is HSE06's by our DFT code. These values leave out spin–orbit coupling, which hardly changes the ground state's gap.", "As the Fermi level rises through the gap, the defect's charge goes from +1 to 0. (+1/0) is shallow: no deeper state of its electron was found, and a hydrogen-like model with a calculated band mass of 0.35 free-electron masses binds it by roughly 0.077 eV. No negative state was found to be stable in the gap.", "Counting from the valence-band top, the study from r²SCAN+rVV10's energies, in the same gap, has (+1/0) shallow, about 0.077 eV from the conduction-band bottom by a hydrogen-like model.", "At a charge of +1, it has 6 K at 3.08 Å, where O had 6 K at 2.62 Å.", "In HSE06 some of the charge is in a band at a charge of 0, so that state is left out.", "At a charge of −1 the extra electrons spread widely from each of the search's usual starting structures that settled in PBEsol, whose conduction band lies too low. So four distorted starting structures were relaxed again at a k-point where that band lies 0.61 eV higher. None gave a settled structure with those electrons localised in the gap. A DX centre isn't ruled out.", "These further numbers aren't settled. A state at a charge of 0 isn't counted, since some of the charge is in a band. If it is counted, then by HSE06's own states, at +1 and 0, (+1/0) lies 0.13 eV inside the conduction band. The energy of so spread an electron depends on the cell. At its one k-point, the perfect crystal's lowest empty level lies 0.47 eV above the conduction-band bottom, and the electron gains up to 0.09 eV by exchange with itself.", "The remaining notes are on the crystal's structure and ground state.", "Learned potentials relaxed some other structures of this formula and put them higher, and DFT didn't calculate them, so one may still be lower."], "on_the_method": {"known_error": "This sort of defect wasn't checked systematically, but donors' levels deeper than 0.1 eV were 0.3 eV from measured ones on average, and anion vacancies' 0.5 eV."}}, "run_times": {"this_property": ["Our DFT code, r²SCAN single point, 2 runs (5 atoms): 5 s (54 k-points) and 5 s (256 k-points) on 4 vCPUs (AMD EPYC).", "Our DFT code, r²SCAN single point with band energies, 2 runs (5 atoms, 54 k-points): 5 s (bands at 2 k-points) and 7 s (bands at 36 k-points) on 4 vCPUs (AMD EPYC).", "Our DFT code, HSE06 single point (5 atoms, 54 k-points): 9 s on 16 vCPUs (AMD EPYC).", "Our DFT code, r²SCAN single point with band energies (5 atoms, 128 k-points, bands at 4 k-points): 6 s on 4 vCPUs (AMD EPYC).", "Our DFT code, r²SCAN DFPT Γ-point phonons, permittivity and Born charges with their ground state (5 atoms, 5×5×5 k-mesh, further k-points of its own for the field's response): 32 s on 4 vCPUs (AMD EPYC).", "pydefect, finite-size charge corrections, 10 runs: 1 to 4 s each on 4 vCPUs (AMD EPYC), summing to 32 s.", "Its runs, timed or not, include those on the perfect crystal, and the semilocal search for the defect's structures."]}}